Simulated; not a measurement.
{"formula": "Sc5TiIr6", "space_group": "Immm", "property": "Bader charges", "method": {"name": "r²SCAN, with Bader's analysis of the density", "program": "our DFT code", "known_error": "In our tests on over 100 crystals, our DFT code's and VASP's mean charges of an element differed by 0.01 e in the median, and by about 0.3 e at most, in perchlorates, where our DFT code's match a calculation with all the electrons."}, "notes": ["Sites are numbered by element in the order of the structure's list, and are given only where an element's atoms differ by 0.05 e or more.", "A Bader charge is not an oxidation state: in a salt it's usually smaller, and in an alloy it also counts how the atoms share the space.", "Our own script averages the atoms' charges, and gives any maximum of the density on a bond between two like atoms of a non-metal or metalloid to those atoms.", "Electrons between the atoms, as in an electride, count as an atom's unless the density has a maximum there.", "The values leave out spin–orbit coupling."], "values": {"mean_charges_e": {"Sc": 1.63, "Ti": 1.6, "Ir": -1.63}, "charges_of_unlike_sites_e": {"Ir1": -1.58, "Ir2": -1.65}, "mean_basin_volumes_Å3": {"Sc": 9.4, "Ti": 9.1, "Ir": 23.3}}, "structure": {"cell": {"a": 4.554, "b": 6.299, "c": 13.664}, "sites": [["Sc", "2a", 0, 0, 0], ["Sc", "4i", 0, 0, 0.332], ["Sc", "4j", 0.5, 0, 0.1665], ["Ti", "2d", 0.5, 0, 0.5], ["Ir", "4h", 0, 0.2399, 0.5], ["Ir", "8l", 0, 0.2552, 0.1621]], "relaxed_in": "r²SCAN", "starting_structure": "a calculated one from the Alexandria database"}, "ground_state": {"method": "r²SCAN", "program": "our DFT code", "energy_above_hull_meV_per_atom": 24, "magnetic_order": "none"}, "notes_on_the_results": {"notes": ["The remaining notes are on the crystal's structure and ground state.", "Another structure of this formula, one from Alexandria in space group Immm, which starts out like the crystal and relaxes to a lower minimum, lies 7 meV per atom below the crystal."]}, "run_times": {"this_property": ["Our DFT code, r²SCAN single point with Bader charges (12 atoms, 480 k-points): 14 s on 16 vCPUs (AMD EPYC)."]}}